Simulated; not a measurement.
{"formula": "Ca4PbPo5", "space_group": "I4/mmm", "property": "effective masses", "method": {"name": "r²SCAN+rVV10 without spin–orbit coupling or phonons, as the bare bands' conductivity masses, averaged over each edge's carriers at 300 K", "program": "The DFT code and BoltzTraP2 26.3.1", "known_error": "In our tests on two lead chalcogenides, of whose gaps spin–orbit coupling takes much, masses without it were about four times the measured ones or more."}, "notes": ["A carrier's mass is the harmonic mean over directions.", "The distance to the next band is the least at one k-point, among the states within 0.1 eV of the edge.", "Values are capped at 50 mₑ. A heavier mass is only rough, and the interpolation's noise can make it far too light.", "Coordinates of k are in the reciprocal axes of the conventional cell.", "The remaining notes are on the crystal's structure and ground state.", "Nearly all the compounds of Po from which the hull is built are copies of like elements' compounds, so a missing competing phase is likelier than usual.", "The ground state's two gaps alone don't show whether spin–orbit coupling has inverted the bands.", "Without spin–orbit coupling, the gap in r²SCAN+rVV10 of a compound of Pb, Bi or Po can be far wider than the real one, as it is in PbTe and Bi₂Te₃.", "With spin–orbit coupling a gap in r²SCAN+rVV10 is usually too narrow, unless the bands are inverted, so it needn't be nearer the real one than the gap without."], "caution": "Some of these results are doubtful; see the notes after them.", "values": {"electron_mass_mₑ": 0.15, "electron_masses_by_direction_mₑ": {"in the ab plane": 0.099, "along c": "over 50"}, "electron_density_of_states_mass_mₑ": 0.64, "effective_density_of_conduction_states_at_300_K_per_cm3": 1.3e+19, "conduction_bottom_at": "zone-boundary point k = (0.5, 0, 0.5)", "distance_to_the_next_conduction_band_eV": 0.55, "hole_mass_mₑ": 0.2, "hole_masses_by_direction_mₑ": {"in the ab plane": 0.13, "along c": "over 50"}, "hole_density_of_states_mass_mₑ": 0.8, "effective_density_of_valence_states_at_300_K_per_cm3": 1.8e+19, "valence_top_at": "zone-boundary point k = (0.5, 0, 0.5)", "distance_to_the_next_valence_band_eV": 0.52}, "structure": {"cell": {"a": 4.617, "c": 32.703}, "sites": [["Ca", "4e", 0, 0, 0.2008], ["Ca", "4e", 0, 0, 0.3996], ["Pb", "2a", 0, 0, 0], ["Po", "2b", 0, 0, 0.5], ["Po", "4e", 0, 0, 0.1011], ["Po", "4e", 0, 0, 0.2999]], "relaxed_in": "r²SCAN+rVV10", "starting_structure": "a guess, made by putting other elements into another crystal's structure, with its cell estimated from like compounds, by learned potentials and a fit to DFT's volumes"}, "ground_state": {"method": "r²SCAN+rVV10", "program": "dft", "energy_above_hull_meV_per_atom": 8, "magnetic_order": "none"}, "notes_on_the_results": {"notes": ["Spin–orbit coupling, which is left out, takes much of HSE06's gap, so the real masses may be far from these, and even several times lighter.", "Electrons, whose edge lies at the zone-boundary point k = (0.5, 0, 0.5): 0.099 mₑ in the ab plane and 1100 along c, with a harmonic mean of 0.15. Their density-of-states mass, with all bands and valleys, is 0.64 mₑ. At the edge's own wavevector, the next band lies 0.58 eV higher. Among the states within 0.1 eV of the edge, that vertical distance falls to about 0.55 eV.", "Holes, whose edge lies at the zone-boundary point k = (0.5, 0, 0.5): 0.13 mₑ in the ab plane and over 330 along c, with a harmonic mean of 0.20. Their density-of-states mass, with all bands and valleys, is 0.80 mₑ. At the edge's own wavevector, the next band lies 0.59 eV lower. Among the states within 0.1 eV of the edge, that vertical distance falls to about 0.52 eV.", "Spin–orbit coupling may invert these bands, which would make these masses false.", "With spin–orbit coupling the valence top is at Γ, so the holes' masses may differ from these."]}, "run_times": {"this_property": ["r²SCAN+rVV10 single point with band energies, 2 runs (10 atoms, 25 k-points): 9 s (bands at 2 k-points) and 15 s (bands at 30 k-points) on 4 vCPUs (AMD EPYC).", "r²SCAN+rVV10 single point with band energies, 5 runs (10 atoms, 25 k-points): from 14 s (bands at 129 k-points) to 49 s (bands at 263 k-points) on 16 vCPUs, summing to 2.1 min.", "BoltzTraP2, band interpolation and Boltzmann transport (10 atoms, 6 bands, 650 irreducible k-points): 24 s on 4 vCPUs (Intel Xeon).", "Together these used 37 vCPU-minutes."]}}